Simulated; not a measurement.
{"formula": "C12H30Cl2N2NiO6", "space_group": "P-1", "property": "Bader charges", "method": {"name": "r²SCAN+rVV10, with Bader's analysis of the density", "program": "our DFT code", "known_error": "In our tests on over 100 crystals, our DFT code's and VASP's mean charges of an element differed by 0.01 e in the median, and by about 0.3 e at most, in perchlorates, where our DFT code's match a calculation with all the electrons."}, "notes": ["Sites are numbered by element in the order of the structure's list, and are given only where an element's atoms differ by 0.05 e or more.", "A Bader charge is not an oxidation state: in a salt it's usually smaller, and in an alloy it also counts how the atoms share the space.", "Our own script averages the atoms' charges, and gives any maximum of the density on a bond between two like atoms of a non-metal or metalloid to those atoms.", "The remaining notes are on the crystal's structure and ground state.", "Without a U, the gap in r²SCAN+rVV10 of a compound with moments on an open d shell can be several times too narrow.", "r²SCAN+rVV10 can choose the wrong magnetic order, or give one to a crystal that really has none."], "caution": "The crystal's structure or ground state is in some doubt; see the notes after the results.", "values": {"mean_charges_e": {"N": -1.07, "H": 0.16, "Ni": 1.27, "C": 0.39, "O": -1.18, "Cl": -0.74}, "charges_of_unlike_sites_e": {"H1": 0.06, "H2": 0.04, "H3": 0.05, "H4": 0.61, "H5": 0.05, "H6": 0.06, "H7": 0.02, "H8": 0.05, "H9": 0.04, "H10": 0.04, "H11": 0.59, "H12": 0.05, "H13": 0.62, "H14": 0.05, "H15": 0.03, "C1": 0.32, "C2": 0.28, "C3": 0.45, "C4": 0.47, "C5": 0.31, "C6": 0.51}, "mean_basin_volumes_Å3": {"N": 8.4, "H": 5.2, "Ni": 8.9, "C": 7.3, "O": 14.1, "Cl": 33.4}}, "structure": {"cell": {"a": 7.228, "b": 7.325, "c": 8.862, "alpha": 110.07, "beta": 102.71, "gamma": 96.44}, "sites": [["N", "2i", 0.086, 0.929, 0.2114], ["H", "2i", 0.0533, 0.9095, 0.6153], ["H", "2i", 0.0488, 0.3677, 0.9229], ["H", "2i", 0.053, 0.2836, 0.711], ["H", "2i", 0.1289, 0.7081, 0.8106], ["H", "2i", 0.1096, 0.42, 0.4292], ["H", "2i", 0.196, 0.1128, 0.4706], ["H", "2i", 0.2343, 0.5987, 0.2568], ["H", "2i", 0.2753, 0.3248, 0.3181], ["H", "2i", 0.2913, 0.7976, 0.0985], ["H", "2i", 0.303, 0.0967, 0.7632], ["H", "2i", 0.3295, 0.7501, 0.5483], ["H", "2i", 0.3745, 0.3375, 0.9226], ["H", "2i", 0.3888, 0.1822, 0.0867], ["H", "2i", 0.3873, 1.0156, 0.2796], ["H", "2i", 0.4767, 0.7297, 0.3314], ["Ni", "1a", 0, 0, 0], ["C", "2i", 0.0671, 0.2427, 0.8202], ["C", "2i", 0.0877, 0.1053, 0.3601], ["C", "2i", 0.1279, 0.2935, 0.3277], ["C", "2i", 0.2664, 0.1991, 0.87], ["C", "2i", 0.28, 0.8765, 0.2247], ["C", "2i", 0.3267, 0.7472, 0.3239], ["O", "2i", 0.0002, 0.7258, 0.829], ["O", "2i", 0.2719, 0.1106, -0.0078], ["O", "2i", 0.3004, 0.835, 0.4857], ["Cl", "2i", 0.3684, 0.6297, 0.7444]], "relaxed_in": "r²SCAN+rVV10", "starting_structure": "a measured one from the Crystallography Open Database"}, "ground_state": {"method": "r²SCAN+rVV10", "program": "our DFT code", "energy_above_hull_meV_per_atom": 157, "magnetic_order": "ferromagnetic", "kind_of_order_is_decided_in_this_method": false}, "notes_on_the_results": {"notes": ["The remaining notes are on the crystal's structure and ground state.", "Its volume ends 6% smaller than in the measured structure from which it began. The calculation leaves out thermal and zero-point expansion.", "The magnetic order is undecided, since the lowest states are too close to rank with confidence. The spins lie 7.2 Å or more apart and hardly couple, so they would be paramagnetic at all but the lowest temperatures."]}, "run_times": {"this_property": ["Our DFT code, r²SCAN+rVV10 single point with Bader charges (53 atoms, 100 k-points, spin-polarised): 72 s on 16 vCPUs (AMD EPYC)."]}}